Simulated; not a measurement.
{"formula": "LaPt4In", "space_group": "Cmmm", "property": "relaxed structure and formation energy", "method": {"name": "r²SCAN", "program": "our DFT code", "known_error": "On alloys and other crystals with few anions or none in our tests, it missed measured formation enthalpies by 0.05 eV per atom and volumes by 1.5% on average. Its competing phases and elements may have used any of our builds. Put on one zero, their energies agreed within 0.13 meV per atom in nine of ten, but about one magnetic run in fifty ended in another state."}, "notes": ["A learned potential took the relaxation's first steps, and DFT finished it. No distortion of lower symmetry was looked for, except any that an order of spins or orbitals brings, so the crystal may be unstable against one.", "The values with spin–orbit coupling rest on a further run, with no atom moved. All the others leave it out. In our tests on six compounds, our DFT code and VASP differed by 0.01 eV per atom on average in the coupling's effect on the formation energy.", "The hull is built from a list of measured and predicted phases of these elements, in the same method. Most of those were relaxed by a learned potential and then loosely by DFT, which in a few left the potential's cell as it was.", "In our tests the cohesive energies of 22 transition metals missed by 0.4 eV per atom on average, and a compound carries its elements' errors in proportion.", "The states at the Fermi level are averaged over about 0.1 eV.", "A label such as Pt1 counts that element's sites, in the structure's order.", "The formation energy is relative to double hcp La, fcc Pt and tetragonal In."], "values": {"formation_energy_eV_per_atom": -0.898, "energy_above_hull_meV_per_atom": 0, "cohesive_energy_eV_per_atom": 5.74, "band_gap_eV": 0.0, "states_at_fermi_level_per_eV_per_atom": 0.32, "unenhanced_sommerfeld_coefficient_mJ_per_K2_per_mol_of_atoms": 0.75, "density_g_per_cm3": 14.63, "volume_Å3_per_atom": 19.56, "magnetic_order": "none", "formation_energy_with_spin_orbit_eV_per_atom": -0.863, "band_gap_with_spin_orbit_eV": 0.0, "states_at_fermi_level_with_spin_orbit_per_eV_per_atom": 0.31, "dimensions_of_bonding": 3, "is_polar": false, "nearest_neighbours_Å": {"Pt–In": 2.72, "Pt–Pt": 2.74, "La–Pt": 3.04}, "neighbours": {"La": "14 Pt (2 at 3.04, 4 at 3.23 and 8 at 3.53 Å) and 4 In at 3.59 Å", "Pt1": "2 In at 2.72 Å, 6 Pt (4 at 2.74 and 2 at 2.79 Å) and 4 La at 3.53 Å [icosahedron]", "Pt2": "7 Pt (4 at 2.74, 2 at 3.12 and 1 at 3.25 Å), 2 In at 2.78 Å and 3 La (1 at 3.04 and 2 at 3.23 Å)", "In": "8 Pt (4 at 2.72 and 4 at 2.78 Å) and 4 La at 3.59 Å [icosahedron]"}, "lowest_mixture_of_other_formulas": [{"formula": "La2Pt7", "space_group": "R-3m", "share_of_atoms": 0.441, "formation_energy_eV_per_atom": -0.962, "structure_is_by_analogy": true}, {"formula": "PtIn", "space_group": "P6_3/mmc", "share_of_atoms": 0.333, "formation_energy_eV_per_atom": -0.626, "structure_is_from": "OQMD"}, {"formula": "La7Pt16", "space_group": "I-42m", "share_of_atoms": 0.226, "formation_energy_eV_per_atom": -1.148, "structure_is_by_analogy": true}], "energy_above_that_mixture_meV_per_atom": -6}, "structure": {"cell": {"a": 5.577, "b": 9.328, "c": 4.512}, "sites": [["La", "2a", 0, 0, 0], ["Pt", "4f", 0.25, 0.25, 0.5], ["Pt", "4i", 0, 0.3256, 0], ["In", "2c", 0.5, 0, 0.5]], "relaxed_in": "r²SCAN", "before_relaxation": {"source": "a guess, made by putting other elements into a known structure and scaling its cell", "space_group": "Cmmm", "cell": {"a": 5.737, "b": 9.41, "c": 4.484}, "sites": [["La", "2a", 0, 0, 0], ["Pt", "4f", 0.25, 0.25, 0.5], ["Pt", "4i", 0, 0.3306, 0], ["In", "2c", 0.5, 0, 0.5]]}}, "notes_on_the_results": {"notes": ["Another structure of this formula, one from the Materials Project in space group F-43m, is level with the crystal, and its volume is about 3% smaller.", "No lower state came from starting with parallel spins."]}, "run_times": {"relaxation_and_ground_state": ["The learned potential PET-MAD, first guess at the structure, which DFT may not use (6 atoms): 14 s on 4 vCPUs (AMD EPYC).", "Our DFT code, r²SCAN single point, 5 runs (6 atoms): from 9 s (96 k-points, spin-polarised) to 16 s (756 k-points) on 4 vCPUs (Intel Xeon), summing to 62 s.", "Our DFT code, r²SCAN relaxation (6 atoms, 336 k-points, 5 steps): 36 s on 4 vCPUs (Intel Xeon).", "Our DFT code, r²SCAN single point with band energies (6 atoms, 360 k-points, bands at 311 k-points): 13 s on 16 vCPUs (Intel Xeon).", "Our DFT code, r²SCAN single point with density of states (6 atoms, 216 k-points, 1,728-point k-mesh for the density of states): 31 s on 4 vCPUs (Intel Xeon).", "Our DFT code, r²SCAN+SOC single point with density of states (6 atoms, 216 k-points, 1,728-point k-mesh for the density of states): 12 s on 16 vCPUs (AMD EPYC).", "Together these used 16 vCPU-minutes."]}}